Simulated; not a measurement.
{"formula": "Y5TeSe5", "space_group": "C2/m", "property": "orbital make-up of the electronic states", "method": {"name": "r²SCAN+rVV10, with Löwdin's projections of the states", "program": "our DFT code", "known_error": "In our tests on 61 crystals, our DFT code and VASP agreed within 0.05 eV on a centre and 1 point on a share nine times in ten, but another choice of orbitals often changes a share by 10 to 60% of itself, and typically moves a centre by 0.1 eV, or by 0.3 for an early metal's d and 0.7 for a metal's p."}, "notes": ["Our DFT code projects the states on free atoms' orbitals, made orthogonal by Löwdin's method, and our own script averages over energy, so counts and shares are approximate.", "A shell's centre is the mean energy of the middle 80% of its filled states, over all its element's atoms, and its marks are the means around their 10% and 90% points. Its count includes its share of the bonds, so a formally empty shell has one too.", "Energies are from the Fermi level, and states are counted down to −17 eV. A shell may have gaps between its marks, so its centre is a mean and needn't be a level. Weight in a distant band can pull a mark far out, and the centre too.", "Densities of states are of both spins, and are converged to about 5%, except beside narrow peaks and in dips. Those at the Fermi level are averaged over about 0.1 eV, so beside a steep edge they take in its tail.", "The rest of the states lies in shells that aren't named, such as most elements' outer s, or in no orbital, as between the atoms. Most metals' empty p shells aren't projected on, so their neighbours' counts and shares take in part of that weight.", "The d shell of Y is wide enough to take in part of the neighbours' states, so its weight in the filled states and at the Fermi level can be too high.", "These states are calculated without spin–orbit coupling, which would split Se 4p and Te 5p."], "structure": {"cell": {"a": 12.906, "b": 5.816, "c": 8.198, "beta": 108.13}, "sites": [["Y", "2a", 0, 0, 0], ["Y", "4i", 0.3308, 0, 0.6521], ["Y", "4i", 0.3338, 0, 0.182], ["Te", "2b", 0, 0.5, 0], ["Se", "2d", 0, 0.5, 0.5], ["Se", "4i", 0.1613, 0, 0.3346], ["Se", "4i", 0.1711, 0, 0.8378]], "relaxed_in": "r²SCAN+rVV10", "starting_structure": "a calculated one from the Alexandria database"}, "values": {"filled_shells": {"Y 4d": {"electrons_per_atom": 2.1, "centre_eV": null, "lower_mark_eV": null, "upper_mark_eV": -0.4}, "Te 5s": {"electrons_per_atom": 1.6, "centre_eV": -13.19, "lower_mark_eV": -13.3, "upper_mark_eV": -12.8}, "Te 5p": {"electrons_per_atom": 4.4, "centre_eV": -4.87, "lower_mark_eV": -6.1, "upper_mark_eV": -3.6}, "Se 4p": {"electrons_per_atom": 4.7, "centre_eV": -4.39, "lower_mark_eV": -5.7, "upper_mark_eV": -3.1}}, "states_at_the_fermi_level_per_eV_per_atom": 0.34, "mean_states_per_eV_per_atom_in_ranges_from_the_fermi_level": {"−1.5 to 0 eV": 0.18, "−0.3 to 0 eV": 0.32, "0 to 0.3 eV": 0.35, "0 to 1.5 eV": 0.58}, "shares_at_the_fermi_level_percent": {"Y 4d": 84, "Se 4p": 8, "Te 5p": 2, "the rest": 6}, "states_at_the_fermi_level_per_eV_per_atom_of_its_element": {"Y 4d": 0.63, "Te 5s": 0.004, "Te 5p": 0.074, "Se 4p": 0.061}}, "ground_state": {"method": "r²SCAN+rVV10", "program": "our DFT code", "energy_above_hull_meV_per_atom": 59, "magnetic_order": "none"}, "notes_on_the_results": {"notes": ["Part of Y 4d lies far down, among the s bands, which pull its lower mark down to −10.9 eV, and can pull its centre too, which comes out at −4.06 eV, so neither is given as a value.", "Within 1.5 eV of the Fermi level the density of states, per eV and atom and averaged over about 0.1 eV, is highest (0.93) at the upper end of that range. Unaveraged, it is under 0.002, as in a gap or a very light band, from about −2.57 to −1.42 eV."]}, "run_times": {"this_property": ["Our DFT code, r²SCAN+rVV10 single point with density of states (11 atoms, 245 k-points, 1,521-point k-mesh for the density of states): 81 s on 16 vCPUs (AMD EPYC)."]}}